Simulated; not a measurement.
{"formula": "Ag2AuGa8", "space_group": "C2/m", "property": "Mössbauer parameters", "of": {"nucleus": "197Au"}, "method": {"name": "r²SCAN", "program": "dft", "known_error": "Those of linear gold(I) were 11 to 38% too small, and those of square-planar gold(III) up to 1.9 mm/s off, most of all where the measured one is near zero."}, "notes": ["Spin–orbit coupling is left out, which can move the gradients at and beside Au. In our tests it moved some heavy elements' by next to nothing, and Bi's in Bi₂Se₃ by over half.", "The line was fitted to shifts from −1.47 to +2.45 mm/s, so one outside that range may be further off."], "caution": "The crystal's structure or ground state is in some doubt; see the notes after the results.", "structure": {"cell": {"a": 13.646, "b": 4.289, "c": 7.312, "beta": 107.48}, "sites": [["Ag", "4i", 0.3965, 0, 0.3796], ["Au", "2a", 0, 0, 0], ["Ga", "4i", 0.0576, 0, 0.3737], ["Ga", "4i", 0.1746, 0, 0.8753], ["Ga", "4i", 0.2643, 0, 0.6023], ["Ga", "4i", 0.3823, 0, -0.0376]], "relaxed_in": "r²SCAN", "starting_structure": "a calculated one from the Alexandria database"}, "values": {"sites": {"Au": {"isomer_shift_mm_per_s": null, "quadrupole_splitting_mm_per_s": 0.94, "Vzz_1e21_V_per_m2": 8.8, "asymmetry": 0.24, "Vzz_axis": "towards a neighbouring Ga"}}}, "ground_state": {"method": "r²SCAN", "program": "dft", "energy_above_hull_meV_per_atom": 105, "magnetic_order": "none"}, "notes_on_the_results": {"notes": ["The parameters are for atoms at rest. Velocities are for the γ ray of 77.3 keV. The splitting has the sign of eQVzz, for the ground level's tabulated quadrupole moment Q of +547 mb (Stone, IAEA, INDC(NDS)-0833, 2021).", "At Au the isomer shift comes out as +3.76 mm/s.", "At Au, a coarser mesh of k-points changes the quadrupole splitting by 0.10 mm/s.", "By Löwdin's projections in the DFT code, Au's d orbitals hold 9.52 electrons, and dxy + dx²−y² − (dxz + dyz)/2 − dz² is −0.01, with z along the axis of Vzz. These counts move charge from anions to cations, so they compare only between sites with like neighbours, and to about 0.03 electron. A positive imbalance makes Vzz more positive, but uneven p orbitals, which aren't counted, often outweigh it.", "The isomer shift is against a source in Pt, from the density at the nucleus by a straight line that is fitted to the measured shifts of 12 sites. It misses those by nearly a fifth of their range, so the shift isn't given as a value.", "The remaining notes are on the crystal's structure and ground state.", "The crystal's relaxation moved far from the starting structure.", "Started from a learned potential's guess instead, DFT relaxes the crystal into another form, with space group Immm and 18.50 Å³ per atom, which is 8 meV per atom lower, and which the energy above the hull doesn't count."]}, "run_times": {"this_property": ["r²SCAN single point with electric field gradients (11 atoms, 972 k-points): 1.8 min on 4 vCPUs (Intel Xeon).", "r²SCAN single point with electric field gradients on a coarser k-mesh as a check (11 atoms, 525 k-points): 1.8 min on 4 vCPUs (Intel Xeon).", "r²SCAN single point (11 atoms, 525 k-points): 35 s on 16 vCPUs (Intel Xeon).", "Together these used 24 vCPU-minutes."]}}